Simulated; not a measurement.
{"formula": "Ba5RhAg2O", "space_group": "Cmc2_1", "property": "relaxed structure and formation energy", "method": {"name": "r²SCAN", "program": "dft", "known_error": "On alloys and other crystals with few anions or none in our tests, it missed measured formation enthalpies by 0.05 eV per atom and volumes by 1.5% on average. Its competing phases and elements may have used any of our builds. Put on one zero, their energies agreed within 0.13 meV per atom in nine of ten, but about one magnetic run in fifty ended in another state."}, "notes": ["The hull is built from a list of measured and predicted phases of these elements, in the same method. Most of those were relaxed by a learned potential and then loosely by DFT, which in a few left the potential's cell as it was.", "In our tests the cohesive energies of 22 transition metals missed by 0.4 eV per atom on average, and a compound carries its elements' errors in proportion.", "The states at the Fermi level are averaged over about 0.1 eV.", "A label such as Ba1 counts that element's sites, in the structure's order.", "The formation energy is relative to bcc Ba, fcc Rh, fcc Ag and O₂ molecules.", "Our list of phases has no other structure of this formula, so none was compared."], "values": {"formation_energy_eV_per_atom": -0.764, "energy_above_hull_meV_per_atom": 46, "cohesive_energy_eV_per_atom": 3.45, "band_gap_eV": 0.0, "states_at_fermi_level_per_eV_per_atom": 0.49, "unenhanced_sommerfeld_coefficient_mJ_per_K2_per_mol_of_atoms": 1.15, "density_g_per_cm3": 5.21, "volume_Å3_per_atom": 36.15, "magnetic_order": "none", "dimensions_of_bonding": 3, "is_polar": true, "nearest_neighbours_Å": {"Ba–O": 2.38, "Ba–Rh": 2.8, "Ba–Ag": 3.46}, "neighbours": {"Ba1": "1 O at 2.38 Å and 4 Ag (2 at 3.46 and 2 at 3.47 Å)", "Ba2": "1 Rh at 2.80 Å and 4 Ag (2 at 3.46 and 2 at 3.56 Å)", "Ba3": "1 O at 2.58 Å, 2 Rh at 3.13 Å, 3 Ag (2 at 3.88 and 1 at 3.96 Å) and 3 Ba (2 at 3.95 and 1 at 4.00 Å)", "Ba4": "2 Rh at 3.04 Å (96° apart) and 3 Ag (2 at 3.55 and 1 at 3.60 Å)", "Ba5": "2 O at 2.57 Å (124° apart), 1 Rh at 3.26 Å, 4 Ba (2 at 3.95 and 2 at 4.09 Å) and 2 Ag at 4.12 and 4.24 Å", "Rh": "6 Ba at 2.80 to 3.26 Å [octahedron, uneven bonds, angles 76 to 96°]", "Ag1 and Ag2": "8 Ba at 3.46 to 4.24 Å", "O": "4 Ba (1 at 2.38, 2 at 2.57 and 1 at 2.58 Å)"}, "lowest_mixture_of_other_formulas": [{"formula": "Ba3Rh", "space_group": "C2/m", "share_of_atoms": 0.444, "formation_energy_eV_per_atom": -0.224, "structure_is_by_analogy": true}, {"formula": "BaAg2", "space_group": "P6/mmm", "share_of_atoms": 0.333, "formation_energy_eV_per_atom": -0.291, "structure_is_from": "the Materials Project"}, {"formula": "BaO", "space_group": "Fm-3m", "share_of_atoms": 0.222, "formation_energy_eV_per_atom": -2.759, "structure_is_from": "the Materials Project"}], "energy_above_that_mixture_meV_per_atom": 46}, "structure": {"cell": {"a": 4.532, "b": 20.108, "c": 14.281}, "sites": [["Ba", "4a", 0, 0.0008, 0], ["Ba", "4a", 0, 0.1566, 0.2407], ["Ba", "4a", 0, 0.1817, 0.6118], ["Ba", "4a", 0, 0.2075, 0.9012], ["Ba", "4a", 0, 0.4557, 0.2297], ["Rh", "4a", 0, 0.295, 0.2594], ["Ag", "4a", 0, 0.3745, 0.5534], ["Ag", "4a", 0, 0.3864, 0.9136], ["O", "4a", 0, 0.0559, 0.6466]], "relaxed_in": "r²SCAN", "before_relaxation": {"source": "a calculated one from the Alexandria database", "space_group": "Cmc2_1", "cell": {"a": 4.574, "b": 20.447, "c": 14.469}, "sites": [["Ba", "4a", 0, 0.0014, 0], ["Ba", "4a", 0, 0.1548, 0.2361], ["Ba", "4a", 0, 0.1807, 0.6114], ["Ba", "4a", 0, 0.2096, 0.9012], ["Ba", "4a", 0, 0.4542, 0.2326], ["Rh", "4a", 0, 0.2981, 0.2583], ["Ag", "4a", 0, 0.3736, 0.5503], ["Ag", "4a", 0, 0.3874, 0.9097], ["O", "4a", 0, 0.0554, 0.647]]}}, "notes_on_the_results": {"notes": ["DFT reaches this structure both by itself and after a learned potential has taken the relaxation's first steps. No distortion of lower symmetry was looked for, except any that an order of spins or orbitals brings, so the crystal may be unstable against one.", "The BaAg₂ in the mixture lies 7 meV per atom below a measured form, which is in space group Imma (COD 2009180).", "No lower state came from starting with parallel spins."]}, "run_times": {"relaxation_and_ground_state": ["The learned potential PET-MAD, first guess at the structure, which DFT may not use (18 atoms): 14 s on 4 vCPUs (AMD EPYC).", "r²SCAN single point, 2 runs (18 atoms, 20 k-points, spin-polarised): 1.7 to 2.3 min each on 4 vCPUs (Intel Xeon).", "r²SCAN single point, 3 runs (18 atoms, 81 k-points, light settings): from 24 s to 90 s (spin-polarised) on 16 vCPUs (Intel Xeon), summing to 2.4 min.", "r²SCAN relaxation, 4 runs (18 atoms): from 38 s (144 k-points, 2 steps) to 2.2 min (81 k-points, 5 steps) on 16 vCPUs (Intel Xeon), summing to 5.0 min.", "r²SCAN single point with band energies (18 atoms, 80 k-points, bands at 98 k-points): 71 s on 16 vCPUs (Intel Xeon).", "Together these used 2.6 vCPU-hours."]}}